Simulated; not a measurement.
{"formula": "Ni6AuZn5", "space_group": "P2/m", "property": "plasma frequency and Fermi velocity", "method": {"name": "r²SCAN", "program": "The DFT code and BoltzTraP2 26.3.1", "known_error": "In our tests on 28 metals, its plasma frequencies missed the measured ones by 13% in the median and were mostly too high, most of all in the magnets Fe and FeSn, at 1.7 and 2.6 times the measured."}, "notes": ["BoltzTraP2 interpolated the bands from 1090 irreducible k-points. The sums over the Fermi surface are at 300 K, without spin–orbit coupling. The plasma frequency is Drude's, unscreened. All electrons are taken to have one mean free path λ, which isn't calculated. Correlations that make electrons heavier are left out."], "structure": {"cell": {"a": 4.234, "b": 5.449, "c": 6.322, "beta": 98.98}, "sites": [["Ni", "2i", 0, 0.264, 0], ["Ni", "4o", 0.3179, 0.2547, 0.6559], ["Au", "1d", 0.5, 0, 0], ["Zn", "1e", 0.5, 0.5, 0], ["Zn", "2m", 0.172, 0, 0.3305], ["Zn", "2n", 0.1754, 0.5, 0.331]], "relaxed_in": "r²SCAN", "starting_structure": "a calculated one from the Alexandria database"}, "values": {"plasma_frequency_eV": 5.19, "rms_fermi_velocity_1e5_m_per_s": 6.17, "resistivity_times_mean_free_path_1e-16_ohm_m2": 11.7, "lowest_plasma_frequency_eV": 4.45, "highest_plasma_frequency_eV": 6.4, "resistivity_times_mean_free_path_along_best_axis_1e-16_ohm_m2": 7.89, "resistivity_times_mean_free_path_along_worst_axis_1e-16_ohm_m2": 15.6}, "ground_state": {"method": "r²SCAN", "program": "dft", "energy_above_hull_meV_per_atom": 24, "magnetic_order": "none"}, "notes_on_the_results": {"notes": ["The plasma frequency is 6.40 eV at 23° from the normal to the bc plane, 4.47 along b and 4.45 at 8° from [10−1], with a root mean square of 5.19. On their own k-mesh, these sums have 0.32 states per eV and atom at the Fermi level.", "The resistivity times λ is 7.89 × 10⁻¹⁶ Ω m² at 25° from the normal to the bc plane, 15.4 at 6° from [10−1] and 15.6 along b, with a harmonic mean of 11.7."]}, "run_times": {"this_property": ["r²SCAN single point with band energies, 5 runs (12 atoms, 324 k-points): from 15 s (bands at 158 k-points) to 34 s (bands at 1,090 k-points) on 16 vCPUs (AMD EPYC), summing to 2.2 min.", "BoltzTraP2, band interpolation and Boltzmann transport, 3 runs (12 atoms, 7 bands): from 9 s (413 irreducible k-points) to 14 s (1,090 irreducible k-points) on 4 vCPUs (AMD EPYC), summing to 33 s.", "Together these used 37 vCPU-minutes."]}}